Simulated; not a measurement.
{"formula": "MgMoO4", "space_group": "Cmcm", "property": "large polarons", "method": {"name": "r²SCAN, by Fröhlich's model and Feynman's solution of it, from the band masses, the Born charges and the vibrations at Γ", "program": "dft", "known_error": "In our tests on six simple semiconductors and halides, the electrons' coupling lay within 20% of the value that follows from measurements in five (listed by Devreese, arXiv:cond-mat/0004497) and was half of it in CuCl (whose measured phonon we took from memory), and holes, edges of d or f bands and compounds of Pb, Bi or Po weren't tested."}, "notes": ["Masses are in electron masses, at the polar phonons' energy from each band edge, and α is the Fröhlich coupling. The model leaves out short-range forces, which can trap a carrier whatever its α.", "Here k is in the reciprocal vectors of the cell that is given.", "The remaining notes are on the crystal's structure and ground state.", "In a wide-gap oxide of Ti, V, Nb, Ta, Mo or W, the gap in r²SCAN is typically 0 to 15% below the measured edge of absorption, by our tests."], "caution": "The crystal's structure or ground state is in some doubt; see the notes after the results.", "values": {"electron_frohlich_coupling": null, "electron_polaron_binding_meV": null, "electron_polaron_mass_m_e": null, "hole_frohlich_coupling": 2.85, "hole_polaron_binding_meV": 215, "hole_polaron_mass_m_e": 2.9, "mean_longitudinal_polar_phonon_meV": 72}, "structure": {"cell": {"a": 5.738, "b": 8.616, "c": 6.351}, "sites": [["Mg", "4a", 0, 0, 0], ["Mo", "4c", 0, 0.3562, 0.25], ["O", "8f", 0, 0.2376, 0.0296], ["O", "8g", 0.2421, 0.9763, 0.25]], "relaxed_in": "r²SCAN", "starting_structure": "a calculated one from the Open Quantum Materials Database"}, "ground_state": {"method": "r²SCAN", "program": "dft", "energy_above_hull_meV_per_atom": 8, "magnetic_order": "none"}, "notes_on_the_results": {"notes": ["ε∞ is 3.23 and ε₀ is 6.88, and 1/ε∞ − 1/ε₀, as a mean over directions, is 0.163. The longitudinal polar modes that screen most lie between 46 and 123 meV.", "Electrons, at Γ: the conductivity mass is 3.5, and α uses ⟨√m⟩² = 3.6. Summed over the polar modes, α is 4.32, and with a mean phonon of 72 meV the length √(ħ/2mω) is 3.8 Å. The polaron is bound by 333 meV, and its mass is 11. So heavy a carrier, with so short a length, may really be a small polaron, which this model doesn't describe. None of these numbers for the electrons counts as a value, since in r²SCAN another valley at a point near k = (0.26, 1, 0), or a flat stretch of the band, lies within 0.05 eV of their edge, and the model leaves that out.", "Holes, at the zone-boundary point k = (0, 1, 0): the conductivity mass is 1.4, and α uses ⟨√m⟩² = 1.6. Summed over the polar modes, α is 2.85, and with a mean phonon of 72 meV the length √(ħ/2mω) is 5.7 Å. That is only a few atomic spacings, so the model's values are rough, and the carrier may well trap itself and hop. The polaron is bound by 215 meV, and its mass is 2.9. With the band's anisotropy, the coupling is taken to add to the polaron's mass as α = 3.38 would in a round band. By direction and band, the masses run from about 0.75 to 3.4 or more, so one mass stands for them only roughly.", "The remaining notes are on the crystal's structure and ground state.", "The crystal lies 8 meV per atom above another structure of this formula, a measured one (COD 2300504) in space group C2/m."]}, "run_times": {"this_property": ["r²SCAN DFPT Γ-point phonons, permittivity and Born charges with their ground state (12 atoms, 60 k-points, further k-points of its own for the field's response): 21 s on 16 vCPUs (AMD EPYC).", "r²SCAN single point with band energies, 4 runs (12 atoms, 60 k-points): from 7 s (bands at 7 k-points) to 11 s (bands at 56 k-points) on 4 vCPUs (AMD EPYC), summing to 36 s.", "Together these used 8.0 vCPU-minutes."]}}